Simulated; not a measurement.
{"formula": "Zn2TiO4", "space_group": "Fd-3m", "property": "Bader charges", "method": {"name": "r²SCAN, with Bader's analysis of the density", "program": "our DFT code", "known_error": "In our tests on over 100 crystals, our DFT code's and VASP's mean charges of an element differed by 0.01 e in the median, and by about 0.3 e at most, in perchlorates, where our DFT code's match a calculation with all the electrons."}, "notes": ["A Bader charge is not an oxidation state: in a salt it's usually smaller, and in an alloy it also counts how the atoms share the space.", "Our own script averages the atoms' charges, and gives any maximum of the density on a bond between two like atoms of a non-metal or metalloid to those atoms.", "The remaining notes are on the crystal's structure and ground state.", "In a wide-gap oxide of Ti, V, Nb, Ta, Mo or W, the gap in r²SCAN is typically 0 to 15% below the measured edge of absorption, by our tests."], "caution": "The crystal's structure or ground state is in some doubt; see the notes after the results.", "values": {"mean_charges_e": {"Zn": 1.39, "Ti": 2.24, "O": -1.25}, "mean_basin_volumes_Å3": {"Zn": 8.4, "Ti": 8.3, "O": 12.5}}, "structure": {"origin_choice": 2, "cell": {"a": 8.436}, "sites": [["Zn", "16c", 0, 0, 0], ["Ti", "8b", 0.375, 0.375, 0.375], ["O", "32e", 0.2491, 0.2491, 0.2491]], "relaxed_in": "r²SCAN", "starting_structure": "a calculated one from the Open Quantum Materials Database"}, "ground_state": {"method": "r²SCAN", "program": "our DFT code", "energy_above_hull_meV_per_atom": 52, "magnetic_order": "none"}, "notes_on_the_results": {"notes": ["The remaining notes are on the crystal's structure and ground state.", "Another structure of this formula, a measured one (COD 1544334) in space group P4_322, lies 39 meV per atom below the crystal."]}, "run_times": {"this_property": ["Our DFT code, r²SCAN single point with Bader charges (14 atoms, 7×7×7 k-mesh): 12 s on 4 vCPUs (AMD EPYC)."]}}